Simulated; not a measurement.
{"formula": "AmBS3", "space_group": "Pna2_1", "property": "magnetic ground state among collinear orders", "method": {"name": "r²SCAN", "program": "dft", "known_error": "On compounds of Ce, Yb and the actinides in our tests, it told rightly whether a magnet has a net moment or is an antiferromagnet in 29 of 41, and gave moments to 30 of 43 that have no magnetic order."}, "notes": ["The moments are spins alone, and a site's is that within a sphere whose radius is about 0.4 of its atom's shortest bond.", "A label such as S1 counts that element's sites, in the structure's order.", "The values with spin–orbit coupling rest on a further run, with no atom moved and the spins started along c. All the others leave it out.", "The polarisation is averaged over about 0.1 eV.", "Nearly all the compounds of Am from which the hull is built are copies of like elements' compounds, so a missing competing phase is likelier than usual.", "A partly filled 5f shell has several states in r²SCAN, and a calculation can end in one that is up to 0.1 eV per atom above the lowest, with another gap and another ranking of the magnetic orders. In our tests against measurement, r²SCAN bound trivalent americium too weakly, by about 0.8 eV for each Am atom, and tetravalent by 0.4. So it can make americium divalent where it really isn't.", "The moments on americium are the spins alone, without the orbital moment. In trivalent americium, the usual kind, the orbital moment cancels the spin, so americium may really have no moment.", "r²SCAN can give a metal moments that are too large, or that the real one lacks, and can choose the wrong order."], "caution": "Some of these results are doubtful; see the notes after them.", "structure": {"cell": {"a": 7.716, "b": 5.886, "c": 8.865}, "sites": [["Am", "4a", 0.117, 0.0827, 0], ["B", "4a", 0.1503, 0.5998, 0.1716], ["S", "4a", -0.0068, 0.4065, 0.5121], ["S", "4a", 0.1703, 0.8421, 0.2971], ["S", "4a", 0.1965, 0.8705, 0.7048]], "relaxed_in": "r²SCAN", "starting_structure": "a guess, made by putting other elements into another crystal's structure, with its cell estimated from like compounds, by learned potentials and a fit to DFT's volumes"}, "values": {"magnetic_order": "ferromagnetic", "kind_of_order_is_decided_in_this_method": true, "net_moment_μB_per_formula_unit": 6.0, "magnetisation_T": 0.69, "site_moments_μB": {"Am": 5.96, "S1": -0.04, "S2": -0.05, "S3": -0.05}, "spin_polarisation_at_fermi_level_percent": 100, "whole_band_gap_of_the_insulating_spin_eV": 3.01, "with_spin_orbit": {"sizes_of_spin_moments_μB": {"Am": 5.74}, "net_spin_moment_μB_per_formula_unit": 5.84}, "without_it_on_the_same_k_points": {"sizes_of_spin_moments_μB": {"Am": 5.96}, "net_spin_moment_μB_per_formula_unit": 6.0}, "list_of_orders": [{"order": "parallel spins", "energy_meV_per_magnetic_atom": 0}, {"order": "spins opposed in none of the Am–Am pairs at 4.33 Å, half at 4.88 Å, half at 5.70 Å and none at 5.89 Å", "energy_meV_per_magnetic_atom": 11.3}, {"order": "spins opposed in half of the Am–Am pairs at 4.33 Å, half at 4.88 Å, half at 5.70 Å and none at 5.89 Å", "energy_meV_per_magnetic_atom": 19.4}, {"order": "spins opposed in none of the Am–Am pairs at 4.33 Å, all at 4.88 Å, all at 5.70 Å and none at 5.89 Å", "energy_meV_per_magnetic_atom": 20}]}, "ground_state": {"method": "r²SCAN", "program": "dft", "energy_above_hull_meV_per_atom": 33}, "notes_on_the_results": {"notes": ["By their coarse meshes of k-points, the list's energies can be several meV off.", "The pairs that S bridges at over 140° are Am–S–Am at 5.70 Å (151 to 156°) and 5.89 Å (148°).", "This is the lowest state found from 13 collinear starts. The list's distances and energies, per Am, are from rougher runs with fewer k-points, on the structure relaxed from parallel spins. With the full k-points, and relaxed only where that promised a gain, the best other state lies 11.3 meV per Am higher. The list leaves out further states, from +21 up.", "It is a half-metal, with its gap in the minority spin. r²SCAN puts the filled 5f levels of americium too high and the empty ones too low, which can close a gap, and then makes its magnetic order and spin polarisation unreliable.", "The ground state's bands, in r²SCAN, touch or overlap only slightly, and that functional can close a real gap.", "Spin–orbit coupling takes the ground state's density of states at the Fermi level from 0.16 to 0.41 per eV per atom."]}}